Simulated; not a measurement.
{"formula": "Gd2RhGa4Ge2", "space_group": "I4/mmm", "property": "plasma frequency and Fermi velocity", "method": {"name": "r²SCAN", "program": "The DFT code and BoltzTraP2 26.3.1", "known_error": "In our tests on 28 metals, its plasma frequencies missed the measured ones by 13% in the median and were mostly too high, most of all in the magnets Fe and FeSn, at 1.7 and 2.6 times the measured."}, "notes": ["BoltzTraP2 interpolated the bands from 11827 irreducible k-points. The sums over the Fermi surface are at 300 K, without spin–orbit coupling, averaged over magnetic domains. The plasma frequency is Drude's, unscreened. All electrons are taken to have one mean free path λ, which isn't calculated. Correlations that make electrons heavier are left out.", "These are the figures of the magnetic order that is given, and can change much with that order.", "The remaining notes are on the crystal's structure and ground state.", "r²SCAN can choose the wrong magnetic order in a metal."], "structure": {"cell": {"a": 4.248, "c": 19.487}, "sites": [["Gd", "4e", 0, 0, 0.1799], ["Rh", "2a", 0, 0, 0], ["Ga", "8g", 0, 0.5, 0.0687], ["Ge", "4e", 0, 0, 0.333]], "relaxed_in": "r²SCAN", "starting_structure": "a calculated one, made by putting other elements into a structure from the Materials Project or the Crystallography Open Database and relaxing it with the learned potential PET-OMat"}, "values": {"plasma_frequency_eV": 3.21, "rms_fermi_velocity_1e5_m_per_s": 5.26, "resistivity_times_mean_free_path_1e-16_ohm_m2": 26.9, "lowest_plasma_frequency_eV": 2.26, "highest_plasma_frequency_eV": 3.59, "resistivity_times_mean_free_path_along_best_axis_1e-16_ohm_m2": 21.6, "resistivity_times_mean_free_path_along_worst_axis_1e-16_ohm_m2": 53.6}, "ground_state": {"method": "r²SCAN", "program": "dft", "energy_above_hull_meV_per_atom": 6, "magnetic_order": "antiferromagnetic"}, "notes_on_the_results": {"notes": ["The plasma frequency is 3.59 eV in the ab plane and 2.26 along c, with a root mean square of 3.21. On their own k-mesh, these sums have 0.28 states per eV and atom at the Fermi level.", "The resistivity times λ is 21.6 × 10⁻¹⁶ Ω m² in the ab plane and 53.6 along c, with a harmonic mean of 26.9."]}, "run_times": {"this_property": ["r²SCAN single point with band energies, 44 runs (18 atoms, 288 k-points, spin-polarised): from 77 s (bands at 493 k-points) to 5.2 min (bands at 484 k-points) on 16 vCPUs, summing to 2.1 h.", "BoltzTraP2, band interpolation and Boltzmann transport, 4 runs (18 atoms, 14 bands): from 3 s (69 irreducible k-points) to 11 s (1,453 irreducible k-points) on 4 vCPUs (Intel Xeon), summing to 24 s.", "BoltzTraP2, band interpolation and Boltzmann transport, 2 runs (18 atoms, 14 bands): 40 s (3,979 irreducible k-points) and 6.5 min (11,827 irreducible k-points) on 32 vCPUs (AMD EPYC).", "Together these used 38 vCPU-hours."]}}